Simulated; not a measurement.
{"material": "amorphous SiO₂/largely crystalline HfO₂ with an oxide layer of Pr", "family": "dipole layers between amorphous silica and largely crystalline hafnia", "design": {"dopant": "Pr", "codopant": null, "share": 50}, "added_cations_1e14_per_cm2": {"Pr": 7.26}, "method": "Learned potentials made this structure. NEP89 quenched the two films, and PET-MAD relaxed them, and then, with every mass set to 25 u, melted the middle of the stack at 5000 K, held it at 3200 K for 4.5 ps, cooled it to 1400 K in 9 ps and then to 100 K, and relaxed it. r²SCAN in our DFT code at 500 eV (PAW, Γ point, dipole correction) then relaxed it for up to 12 steps, towards 0.12 eV/Å. Atoms tagged 0 stayed where the potentials put them, and those tagged 2 moved as one body. The undoped stacks' and crystalline oxides' values were calculated beforehand in our DFT code, with the same PAW files. A threshold shift is the vacuum step of a blank, which is the same stack with a layer of HfO₂, less this stack's. The learned potential is poor for open 4f shells, so it melted La in place of Pr, and only the DFT relaxation tells the two apart. There Pr is trivalent, with its 4f electrons held in the core, so their levels are left out of the gap.", "check_against_measurements": "This method missed its check: for six elements, differences between mean shifts were 0.32 V off, where 0.25 was allowed and predicting no change gives 0.44. That supports a large change's direction, and not its size. The other quantities are unchecked. No measured shift was compared for Pr.", "limits": "There is no silicon channel, gate metal or fixed charge, and the layer was put at the interface by hand. The potentials have no explicit long-range electrostatics. PET-MAD's energies favour large dipoles more than r²SCAN's do, so it probably exaggerates differences between layers. The slab's free faces can set its gap. The melt's height is fixed by an assumed volume for each oxide, which the added thickness mostly repeats.", "note": "This is one small glass. Its step scatters from glass to glass by 0.6 to 1.2 V, depending on the layer, so only the mean of many is a prediction. A state's shares are as our DFT code divides it among the atoms, and another division would give other shares.", "caution": "Some of these results are doubtful; see the notes after them.", "zero_of_the_shifts": "The blank only adds HfO₂ to HfO₂, which should shift nothing, yet its vacuum step lies 0.26 ± 0.05 V from that of the stack with no layer, for an unknown cause. So the zero of these shifts is unsure by about that much, and those from the blank were mostly more negative than the measured ones.", "threshold_shift_of_all_cells_V": {"mean": -0.682, "standard_error": 0.071, "cells": 128, "mean_from_the_stack_with_no_layer": -0.417}, "r2SCAN": {"vacuum_step_hafnia_less_silica_eV": -1.362, "slab_gap_eV": 4.504, "highest_filled_state_shares": {"O": 0.95, "Si": 0.0, "Hf": 0.05, "Pr": 0.0}, "lowest_empty_state_shares": {"O": 0.4, "Si": 0.0, "Hf": 0.6, "Pr": 0.0}, "threshold_shift_V": -0.283, "largest_force_left_eV_per_angstrom": 1.816, "dopants": {"Pr": {"effective_coordination_number": 5.43, "oxygen_bond_angstrom": 2.415, "share_of_its_oxygens_on_Si": 0.57, "share_of_its_oxygens_on_Hf": 0.57}}, "Si_O_Si_bridges": 39, "oxygens_on_one_Si": 18, "O_O_bonds": 0}, "structure_from_the_learned_potentials": {"cell_angstrom": [10.5, 10.5, 29.0], "elements": "O O O O O O Si Si Si O O O Si O Si Si Si Si O O O O O Si O O O Si O O Si O O O Si O O O Si O O Si O O O O O Si Si O Si O O O O O Si O O Si O Si O Si Si Si O O Si O O O O Hf Hf O Hf Hf O O Hf O O O Hf O O O O O O O Hf O Hf O O O O O Hf Hf O O O Hf Hf Hf O Hf O Hf O O O Hf O Hf O O O O O Hf O O O O O Hf O O Hf O Hf O O O Hf O O Hf Hf O O Pr Pr O O Pr Pr O O Pr O Pr Pr O O O O O Pr O", "tags": "11001100000011010001100001110101101101101100000100001011100001010101011112222112122221212122212121222122211211112112121221211112221211111111221211111111111111111111", "positions_angstrom": [[0.044, 5.754, 12.296], [3.334, 5.712, 10.631], [2.245, 6.961, 5.848], [9.739, 0.756, 5.062], [9.464, 2.698, 16.119], [8.989, 9.119, 11.61], [4.377, 3.445, 6.63], [8.325, 4.834, 6.41], [2.793, 5.748, 6.777], [3.972, 4.904, 5.998], [1.731, 2.239, 8.7], [9.006, 8.667, 5.39], [3.544, 1.291, 12.344], [4.099, 8.114, 10.347], [6.05, 4.673, 8.638], [9.025, 9.958, 10.219], [5.438, 9.182, 6.466], [8.047, 7.608, 6.187], [8.058, 1.578, 6.833], [3.101, 2.155, 10.993], [3.402, 10.159, 11.971], [2.16, 9.079, 7.599], [0.265, 2.458, 6.638], [9.608, 6.411, 8.421], [4.755, 3.789, 8.19], [6.756, 3.974, 9.884], [5.631, 8.814, 12.603], [9.61, 1.94, 11.651], [3.973, 8.956, 5.791], [6.568, 0.165, 15.67], [6.451, 1.424, 6.71], [0.075, 9.468, 9.685], [9.257, 1.38, 13.119], [10.213, 9.863, 7.269], [10.232, 4.806, 11.047], [1.066, 4.081, 10.429], [1.187, 9.284, 5.192], [5.585, 6.16, 9.184], [10.422, 3.956, 16.433], [9.506, 5.06, 7.523], [9.591, 5.886, 9.959], [3.613, 5.653, 12.254], [5.422, 9.258, 8.109], [1.712, 4.614, 7.249], [3.032, 2.526, 6.516], [6.487, 8.022, 6.06], [5.645, 2.652, 5.998], [4.095, 6.669, 9.538], [9.346, 2.083, 5.972], [3.34, 6.514, 8.089], [2.411, 8.58, 6.063], [6.914, 4.845, 7.257], [7.766, 9.797, 9.189], [8.411, 7.38, 7.796], [0.664, 1.69, 11.234], [8.823, 1.049, 10.548], [1.689, 2.569, 10.306], [0.404, 7.352, 8.192], [8.251, 6.157, 5.473], [1.647, 2.975, 7.271], [6.047, 0.08, 5.907], [4.684, 9.268, 11.384], [5.942, 1.275, 8.243], [7.678, 10.473, 16.889], [10.173, 9.781, 5.648], [6.214, 10.336, 9.024], [8.738, 3.546, 5.489], [5.541, 10.346, 10.48], [0.667, 8.96, 8.213], [5.071, 1.627, 12.74], [1.539, 6.556, 16.717], [2.618, 1.572, 13.701], [5.433, 4.394, 20.276], [2.089, 4.534, 22.406], [9.086, 4.528, 22.412], [0.337, 0.393, 22.114], [0.342, 7.118, 23.507], [8.948, 5.292, 18.564], [2.076, 1.864, 19.382], [7.34, 5.643, 22.127], [2.027, 0.112, 18.354], [7.34, 0.394, 22.121], [5.592, 5.974, 23.938], [0.322, 3.114, 21.923], [3.838, 1.865, 23.507], [7.568, 6.623, 18.788], [2.087, 0.725, 23.924], [3.768, 4.325, 18.26], [5.586, 3.162, 23.891], [4.551, 2.545, 15.66], [2.097, 8.418, 23.87], [3.856, 8.367, 21.919], [0.333, 1.866, 23.506], [8.048, 7.932, 14.613], [3.847, 7.12, 23.506], [0.863, 8.232, 14.5], [9.093, 8.415, 23.884], [7.377, 3.889, 18.448], [2.093, 5.978, 23.93], [2.081, 3.164, 23.873], [5.592, 9.78, 22.402], [7.188, 8.459, 19.738], [9.089, 0.72, 23.932], [3.842, 0.394, 22.112], [5.597, 8.416, 23.882], [7.331, 2.304, 19.63], [5.547, 5.617, 18.597], [5.592, 4.529, 22.415], [4.082, 8.312, 15.262], [3.923, 8.336, 19.707], [0.425, 4.011, 18.034], [3.884, 3.054, 19.824], [5.584, 0.719, 23.93], [0.521, 9.327, 18.078], [3.334, 4.142, 12.815], [7.336, 1.866, 23.514], [3.725, 9.684, 18.09], [9.088, 9.779, 22.405], [5.61, 9.6, 20.265], [9.095, 5.972, 23.936], [3.846, 3.115, 21.926], [5.383, 1.826, 19.55], [3.844, 5.642, 22.122], [2.592, 7.111, 15.085], [6.888, 4.32, 14.103], [2.071, 9.627, 20.25], [2.018, 4.347, 20.247], [9.08, 3.163, 23.89], [7.334, 3.113, 21.929], [2.09, 9.784, 22.399], [9.065, 9.144, 20.265], [0.339, 5.64, 22.121], [0.405, 8.317, 19.834], [2.16, 7.138, 19.906], [0.348, 2.934, 19.886], [9.35, 4.402, 20.28], [1.219, 3.675, 15.466], [7.484, 1.293, 17.814], [2.202, 5.734, 18.483], [9.297, 1.75, 19.8], [0.336, 8.365, 21.921], [7.345, 7.12, 23.513], [3.147, 3.544, 14.739], [7.346, 8.364, 21.924], [3.663, 5.413, 15.148], [7.546, 9.802, 13.498], [6.864, 3.225, 16.081], [9.241, 3.542, 11.479], [5.557, 7.155, 19.975], [9.796, 7.889, 16.321], [0.286, 1.16, 14.994], [6.157, 5.417, 16.676], [10.353, 6.717, 18.766], [4.193, 0.12, 15.652], [2.667, 6.792, 12.971], [6.178, 3.645, 12.041], [0.594, 7.871, 12.236], [9.082, 10.292, 16.005], [5.203, 5.838, 12.486], [3.923, 6.838, 18.18], [7.505, 9.137, 17.795], [9.425, 5.266, 16.475], [6.062, 6.516, 14.642], [2.039, 0.766, 16.461]]}, "structure_after_r2SCAN": {"cell_angstrom": [10.5, 10.5, 29.0], "elements": "O O O O O O Si Si Si O O O Si O Si Si Si Si O O O O O Si O O O Si O O Si O O O Si O O O Si O O Si O O O O O Si Si O Si O O O O O Si O O Si O Si O Si Si Si O O Si O O O O Hf Hf O Hf Hf O O Hf O O O Hf O O O O O O O Hf O Hf O O O O O Hf Hf O O O Hf Hf Hf O Hf O Hf O O O Hf O Hf O O O O O Hf O O O O O Hf O O Hf O Hf O O O Hf O O Hf Hf O O Pr Pr O O Pr Pr O O Pr O Pr Pr O O O O O Pr O", "tags": "11001100000011010001100001110101101101101100000100001011100001010101011112222112122221212122212121222122211211112112121221211112221211111111221211111111111111111111", "positions_angstrom": [[-0.145, 5.53, 12.398], [3.216, 5.786, 10.517], [2.245, 6.961, 5.848], [9.739, 0.756, 5.062], [9.379, 3.11, 15.664], [8.736, 9.298, 11.368], [4.377, 3.445, 6.63], [8.325, 4.834, 6.41], [2.793, 5.748, 6.777], [3.972, 4.904, 5.998], [1.731, 2.239, 8.7], [9.006, 8.667, 5.39], [3.613, 1.37, 12.216], [4.173, 8.165, 10.278], [6.05, 4.673, 8.638], [9.035, 10.024, 9.965], [5.438, 9.182, 6.466], [8.047, 7.608, 6.187], [8.058, 1.578, 6.833], [3.177, 2.302, 10.917], [3.516, 10.272, 11.806], [2.16, 9.079, 7.599], [0.265, 2.458, 6.638], [9.608, 6.411, 8.421], [4.755, 3.789, 8.19], [6.754, 3.964, 9.866], [5.661, 8.843, 12.555], [9.591, 1.991, 11.351], [3.973, 8.956, 5.791], [6.5, 0.415, 15.304], [6.451, 1.424, 6.71], [0.082, 9.473, 9.654], [9.125, 1.432, 12.789], [10.213, 9.863, 7.269], [10.199, 4.806, 10.999], [1.078, 4.161, 10.371], [1.187, 9.284, 5.192], [5.578, 6.147, 9.202], [10.328, 4.374, 15.996], [9.506, 5.06, 7.523], [9.596, 5.986, 9.988], [3.35, 5.883, 12.139], [5.422, 9.258, 8.109], [1.712, 4.614, 7.249], [3.032, 2.526, 6.516], [6.487, 8.022, 6.06], [5.645, 2.652, 5.998], [4.095, 6.714, 9.509], [9.346, 2.083, 5.972], [3.34, 6.514, 8.089], [2.411, 8.58, 6.063], [6.914, 4.845, 7.257], [7.821, 9.836, 8.905], [8.411, 7.38, 7.796], [0.71, 1.786, 11.238], [8.977, 1.136, 10.141], [1.72, 2.661, 10.28], [0.404, 7.352, 8.192], [8.251, 6.157, 5.473], [1.647, 2.975, 7.271], [6.047, 0.08, 5.907], [4.748, 9.3, 11.308], [5.942, 1.275, 8.243], [7.667, 10.84, 16.459], [10.173, 9.781, 5.648], [6.267, 10.333, 8.962], [8.738, 3.546, 5.489], [5.763, 10.316, 10.484], [0.667, 8.96, 8.213], [5.146, 1.697, 12.65], [1.455, 6.956, 16.361], [2.676, 1.653, 13.542], [5.359, 4.915, 19.824], [2.067, 5.035, 21.944], [9.064, 5.029, 21.95], [0.316, 0.894, 21.653], [0.321, 7.619, 23.046], [8.88, 5.73, 18.126], [2.066, 2.359, 19.004], [7.319, 6.144, 21.666], [1.991, 0.627, 17.952], [7.319, 0.895, 21.66], [5.57, 6.475, 23.477], [0.3, 3.615, 21.462], [3.817, 2.366, 23.045], [7.489, 7.031, 18.446], [2.066, 1.226, 23.463], [3.723, 4.773, 17.778], [5.564, 3.663, 23.43], [4.638, 2.929, 15.399], [2.076, 8.919, 23.409], [3.835, 8.868, 21.457], [0.312, 2.367, 23.045], [8.466, 8.15, 13.914], [3.826, 7.621, 23.045], [0.872, 8.755, 14.375], [9.071, 8.916, 23.423], [7.376, 4.275, 18.046], [2.072, 6.479, 23.469], [2.059, 3.665, 23.412], [5.571, 10.28, 21.941], [7.167, 8.901, 19.314], [9.067, 1.221, 23.47], [3.82, 0.895, 21.651], [5.576, 8.917, 23.42], [7.322, 2.667, 19.173], [5.504, 6.116, 18.174], [5.57, 5.03, 21.953], [4.078, 8.702, 14.904], [3.878, 8.827, 19.25], [0.333, 4.448, 17.597], [3.866, 3.533, 19.371], [5.562, 1.22, 23.468], [0.49, 9.844, 17.648], [3.221, 4.334, 12.706], [7.315, 2.367, 23.052], [3.673, 10.18, 17.645], [9.066, 10.28, 21.943], [5.621, 10.091, 19.784], [9.074, 6.473, 23.474], [3.825, 3.616, 21.464], [5.355, 2.307, 19.131], [3.823, 6.143, 21.66], [2.568, 7.537, 14.763], [6.886, 4.707, 13.692], [2.049, 10.12, 19.817], [1.997, 4.854, 19.795], [9.058, 3.664, 23.428], [7.313, 3.614, 21.467], [2.069, 10.284, 21.937], [9.031, 9.668, 19.829], [0.317, 6.141, 21.66], [0.356, 8.819, 19.39], [2.102, 7.642, 19.446], [0.322, 3.422, 19.442], [9.348, 4.899, 19.84], [1.145, 4.059, 15.093], [7.45, 1.65, 17.388], [2.188, 6.188, 18.075], [9.319, 2.198, 19.334], [0.315, 8.866, 21.46], [7.323, 7.62, 23.052], [3.136, 3.944, 14.665], [7.325, 8.865, 21.462], [3.635, 5.798, 14.916], [7.464, 10.214, 13.192], [6.874, 3.668, 15.713], [9.188, 3.539, 11.158], [5.489, 7.654, 19.547], [9.814, 8.343, 16.062], [0.285, 1.548, 14.59], [6.219, 5.879, 16.265], [10.2, 7.251, 18.348], [4.132, 0.507, 15.309], [2.32, 6.974, 12.771], [5.799, 3.903, 11.894], [-0.33, 7.779, 12.558], [9.034, 10.691, 15.527], [4.936, 6.143, 12.341], [3.877, 7.315, 17.745], [7.603, 9.472, 17.338], [9.354, 5.702, 16.039], [6.141, 6.897, 14.163], [2.007, 1.385, 16.136]]}, "notes_on_the_results": {"known_limit": "Where our DFT code holds a lanthanide's 4f shell in the core, it uses pslibrary's PAW files with an added f projector. That projector was set by agreement with VASP, so a repeat in VASP isn't wholly independent. "}, "run_times": ["melt and quench of 2 cells with the learned potential PET-MAD, 64 runs (164 atoms): 1,977 to 4,476 s each on 4 vCPUs (AMD EPYC, Intel Xeon).", "r²SCAN relaxation in our DFT code, 128 runs (164 atoms): 141 to 1,120 s each on 16 vCPUs (AMD EPYC, Intel Xeon).", "HSE06 single point in our DFT code, 4 runs (164 atoms): 504 to 854 s each on 16 vCPUs (AMD EPYC, Intel Xeon)."]}